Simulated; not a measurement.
{"formula": "SrCaLaSbO6", "space_group": "Pc", "property": "effective masses", "method": {"name": "r²SCAN without spin–orbit coupling or phonons, as the bare bands' conductivity masses, averaged over each edge's carriers at 300 K", "program": "The DFT code and BoltzTraP2 26.3.1", "known_error": "We have no test on bands as narrow as its holes', whose masses depend strongly on the functional, and whose real carriers often hop as small polarons, while in our tests the electrons' masses of 12 semiconductors were 8% off HSE06's."}, "notes": ["A carrier's mass is the harmonic mean over directions.", "The distance to the next band is the least at one k-point, among the states within 0.1 eV of the edge.", "Coordinates of k are in the reciprocal axes of the conventional cell.", "The remaining notes are on the crystal's structure and ground state.", "The gap in r²SCAN is typically 20 to 30% too narrow, by our tests."], "values": {"electron_mass_mₑ": 0.68, "electron_masses_by_direction_mₑ": {"along b": 0.63, "at 5° from a": 0.71, "at 5° from the normal to the ab plane": 0.72}, "electron_density_of_states_mass_mₑ": 0.65, "effective_density_of_conduction_states_at_300_K_per_cm3": 1.3e+19, "conduction_bottom_at": "Γ", "distance_to_the_next_conduction_band_eV": 0.22, "hole_mass_mₑ": 6.0, "hole_masses_by_direction_mₑ": {"along b": 4.6, "along a": 5.3, "normal to the ab plane": 11}, "hole_density_of_states_mass_mₑ": 8.5, "effective_density_of_valence_states_at_300_K_per_cm3": 6.2e+20, "valence_top_at": "near k = (0.04, 0.5, −0.38)", "distance_to_the_next_valence_band_eV": 0.0}, "structure": {"cell": {"a": 5.767, "b": 5.931, "c": 10.051, "beta": 124.88}, "sites": [["Sr", "2a", 0, 0.2077, 0], ["Ca", "2a", 0.2615, 0.2449, 0.7501], ["La", "2a", 0.5228, 0.3019, 0.4978], ["Sb", "2a", 0.7616, 0.2488, 0.2505], ["O", "2a", 0.0984, 0.2163, 0.4804], ["O", "2a", 0.4425, 0.291, 0.0194], ["O", "2a", 0.5315, 0.0674, 0.3018], ["O", "2a", 0.6254, 0.481, 0.8066], ["O", "2a", 0.878, 0.0326, 0.6934], ["O", "2a", 0.9918, 0.4433, 0.2071]], "relaxed_in": "r²SCAN", "starting_structure": "a calculated one from the Alexandria database"}, "ground_state": {"method": "r²SCAN", "program": "dft", "energy_above_hull_meV_per_atom": 0, "magnetic_order": "none"}, "run_times": {"this_property": ["r²SCAN single point with band energies, 5 runs (20 atoms, 36 k-points): from 17 s (bands at 63 k-points) to 41 s (bands at 320 k-points) on 16 vCPUs (AMD EPYC), summing to 2.9 min.", "r²SCAN single point with band energies (20 atoms, 36 k-points, bands at 1 k-point): 20 s on 4 vCPUs (AMD EPYC).", "BoltzTraP2, band interpolation and Boltzmann transport (20 atoms, 8 bands, 568 irreducible k-points): 7 s on 4 vCPUs (AMD EPYC).", "Together these used 48 vCPU-minutes."]}}